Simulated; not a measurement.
{"formula": "TlCoOsO6", "space_group": "P312", "property": "relaxed structure and formation energy", "method": {"name": "r²SCAN+U (U = 2.3 eV on Co)", "program": "dft", "known_error": "On oxides and halides with a U in our tests, it missed measured formation enthalpies by 0.03 eV per atom and volumes by 1% on average. Its competing phases and elements may have used any of our builds. Put on one zero, their energies agreed within 0.13 meV per atom in nine of ten, but about one magnetic run in fifty ended in another state."}, "notes": ["A learned potential took the relaxation's first steps, and DFT finished it. No distortion of lower symmetry was looked for, except any that an order of spins or orbitals brings, so the crystal may be unstable against one.", "The values with spin–orbit coupling rest on a further run, with no atom moved and the spins started along c. All the others leave it out.", "The hull is built from a list of measured and predicted phases of these elements, in the same method. Most of those were relaxed by a learned potential and then loosely by DFT, which in a few left the potential's cell as it was.", "The energies of the metals with a U, and of O₂, F₂ and Cl₂, each have a shift that is fitted to measured formation enthalpies.", "The states at the Fermi level are averaged over about 0.1 eV.", "The formation energy is relative to hcp Tl, Co's fitted energy, hcp Os and O₂'s fitted energy.", "Our list of phases has no other structure of this formula, so none was compared.", "The magnetic orders were compared without spin–orbit coupling, which is strong on Os, and can change which is lowest.", "r²SCAN+U can choose the wrong magnetic order, or give one to a crystal that really has none."], "caution": "Some of these results are doubtful; see the notes after them.", "structure": {"cell": {"a": 5.044, "c": 4.784}, "sites": [["Tl", "1a", 0, 0, 0], ["Co", "1d", "1/3", "2/3", 0.5], ["Os", "1f", "2/3", "1/3", 0.5], ["O", "6l", 0.3771, -0.0008, 0.718]], "relaxed_in": "r²SCAN+U (U = 2.3 eV on Co)", "before_relaxation": {"source": "a calculated one from the Alexandria database", "space_group": "P312", "cell": {"a": 5.11, "c": 5.396}, "sites": [["Tl", "1a", 0, 0, 0], ["Co", "1d", "1/3", "2/3", 0.5], ["Os", "1f", "2/3", "1/3", 0.5], ["O", "6l", 0.388, 0.0012, 0.6943]]}}, "values": {"formation_energy_eV_per_atom": -1.068, "energy_above_hull_meV_per_atom": 93, "band_gap_eV": 0.0, "states_at_fermi_level_per_eV_per_atom": 0.39, "unenhanced_sommerfeld_coefficient_mJ_per_K2_per_mol_of_atoms": 0.92, "density_g_per_cm3": 8.66, "volume_Å3_per_atom": 11.71, "magnetic_order": "ferromagnetic", "kind_of_order_is_decided_in_this_method": true, "net_moment_μB_per_formula_unit": 1.04, "formation_energy_with_spin_orbit_eV_per_atom": -1.06, "band_gap_with_spin_orbit_eV": 0.0, "states_at_fermi_level_with_spin_orbit_per_eV_per_atom": 0.39, "dimensions_of_bonding": 3, "is_polar": false, "nearest_neighbours_Å": {"Co–O": 1.89, "Os–O": 1.9, "Tl–O": 2.33}, "neighbours": {"Tl": "6 O at 2.33 Å [TlO₆ octahedron]", "Co": "6 O at 1.89 Å [CoO₆ octahedron, angles 80 to 96°]", "Os": "6 O at 1.90 Å [OsO₆ octahedron, angles 79 to 96°]", "O": "1 Co at 1.89 Å, 1 Os at 1.90 Å (Co–O–Os 100°) and 1 Tl at 2.33 Å"}, "shortest_distances_of_other_pairs_Å": {"Co–Os": 2.91, "Tl–Co": 3.77, "Tl–Os": 3.77}, "lowest_mixture_of_other_formulas": [{"formula": "Tl2OsO5", "space_group": "P6_3/m", "share_of_atoms": 0.37, "formation_energy_eV_per_atom": -1.111, "structure_is_by_analogy": true}, {"formula": "OsO4", "space_group": "C2/c", "share_of_atoms": 0.324, "formation_energy_eV_per_atom": -1.141, "structure_is_from": "the Materials Project"}, {"formula": "Co3O4", "space_group": "Fd-3m", "share_of_atoms": 0.259, "formation_energy_eV_per_atom": -1.309, "structure_is_from": "the Materials Project"}, {"formula": "Tl2O3", "space_group": "Ia-3", "share_of_atoms": 0.046, "formation_energy_eV_per_atom": -0.872, "structure_is_from": "the Materials Project"}], "energy_above_that_mixture_meV_per_atom": 93}, "notes_on_the_results": {"notes": ["Through its 6 O, Tl shares corners with 6 Co and 6 Os. Through its 6 O, Co shares edges with 3 Os, and corners with 6 Tl. Through its 6 O, Os shares edges with 3 Co, and corners with 6 Tl.", "Occupations of the d shells' natural orbitals, out of 1 for each spin, with U = 2.3 eV on Co: Co, majority 0.99, 0.98 × 2, 0.35 × 2 and minority 0.99, 0.98 × 2, 0.33 × 2.", "The crystal comes out as a metal with its U, which suits insulators: a U favours moments, and an order of charges or orbitals that would open a gap can be missed."]}, "run_times": {"relaxation_and_ground_state": ["The learned potential PET-OMat, first guess at the structure, which DFT may not use (9 atoms): 8 s on 4 vCPUs (AMD EPYC).", "r²SCAN+U single point, 32 runs: from 12 s (9 atoms, 6×6×6 k-mesh, light settings) to 1.8 min (18 atoms, 108 k-points, spin-polarised, light settings) on 4 vCPUs, summing to 23 min.", "r²SCAN+U single point, 9 runs (spin-polarised): from 7 s (9 atoms, 1,100 k-points) to 72 s (36 atoms, 96 k-points, light settings) on 16 vCPUs, summing to 4.4 min.", "r²SCAN+U search for the lowest filling of the orbitals, 2 runs (9 atoms, 3×3×3 k-mesh, spin-polarised, light settings): 63 s to 4.5 min each on 4 vCPUs (Intel Xeon).", "r²SCAN+U relaxation, 11 runs: from 10 s (9 atoms, 8×8×8 k-mesh, 6 steps) to 3.1 min (9 atoms, 900 k-points, spin-polarised, 5 steps) on 16 vCPUs, summing to 15 min.", "r²SCAN+U single point (18 atoms, 108 k-points, spin-polarised, light settings): 2.6 min on 4 vCPUs (Intel Xeon).", "r²SCAN+U single point, 2 runs (spin-polarised, light settings): 42 s (18 atoms, 108 k-points) and 4.3 min (36 atoms, 72 k-points) on 16 vCPUs.", "r²SCAN+U single point with band energies (9 atoms, 1,100 k-points, bands at 266 k-points, spin-polarised): 42 s on 16 vCPUs (Intel Xeon).", "r²SCAN+U single point with density of states (9 atoms, 6×6×6 k-mesh, 12×12×12 k-mesh for the density of states, spin-polarised): 8 s on 16 vCPUs (AMD EPYC).", "r²SCAN+U+SOC single point with density of states (9 atoms, 6×6×6 k-mesh, 12×12×12 k-mesh for the density of states): 56 s on 16 vCPUs (Intel Xeon).", "Together these used 9.2 vCPU-hours."]}}